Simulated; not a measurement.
{"material": "Cmcm ScGe(111) on I4/m Ta₄N₅(100)", "family": "joints between two conductors", "design": {"substrate": "Ta4N5", "film": "ScGe", "fit": 1}, "method": "One abrupt interface between two stoichiometric slabs in vacuum, at 0 K, with the film strained to the substrate. Indices are on the axes of each space group's standard setting. Each crystal was relaxed beforehand in r²SCAN+rVV10 in VASP. The learned potential PET-MAD ranked its faces and endings, and with D3 chose the arrangement, and but for magnetic metals and some other magnets set the film's thinning and inner displacements and each slab's far face, which DFT holds as they are. r²SCAN+rVV10 in our DFT code (PAW, 480 eV, dipole correction) relaxed up to 6 Å on each side of the interface, and the same atoms of each slab alone, for up to three pairs of endings. The values are those of the pair with the highest work of separation less the cost of its two cuts, which is the potential's less what the bare slabs gain in DFT.", "check_against_measurements": {"summary": "The works were compared with published values for 30 pairs. The 6 pairs of solid elements, whose values rest on estimated surface energies, were 0.27 J/m² off (root mean square), but the 24 of a metal on a carbide, nitride or boride, mostly measured as liquid drops and then raised by 28% (the median by which the solid metals' calculated surface energies exceed their liquids' measured surface tensions), were 1.3 J/m² too high on average, and their differences hardly beat predicting none (1.15 against 1.26 J/m²). The work functions of 41 faces, nearly all of elements, were 0.31 eV off, and 0.11 eV too low on average. Works between other compounds, and the distance, are unchecked. About a fifth of the library was added after this comparison: most of its magnets, ordered alloys and semimetals, every crystal of over 24 atoms, and those with Pr, Nd or a noble gas.", "properties": {"work of separation": {"bar": "missed, with an error in a change of 1.18 J/m², against a bar of 0.45 and 1.44 for predicting no change", "least_change_taken_as_resolved": "1.45 J/m²"}, "contact potential": {"bar": "missed, with an error in a change of 0.41 eV, against a bar of 0.30 and 0.82 for predicting no change", "least_change_taken_as_resolved": "0.45 eV"}}}, "warnings": ["Nothing tests how far the two crystals would react in time, or whether this interface could be grown. Other faces, endings or oxygen contents can give very different values."], "caution": "Some of these results are doubtful; see the notes after them.", "substrate": {"formula": "Ta4N5", "space_group": "I4/m", "lattice_lengths_A": [6.849, 6.849, 4.263], "face": "(100)", "cells_in_the_ending": 1, "outer_planes_before_relaxing": "TaN, TaN at 0.8 Å, TaN at 1.4 Å, TaN at 2.1 Å", "on_the_relaxed_bare_face": "each element's outermost atom lies at a depth of 0.0 Å for N and 0.3 Å for Ta", "bare_work_function_eV": 3.55}, "film": {"formula": "ScGe", "space_group": "Cmcm", "lattice_lengths_A": [4.009, 10.064, 3.758], "face": "(111)", "cells_in_the_ending": 1, "outer_planes_before_relaxing": "ScGe, ScGe at 0.8 Å, ScGe at 2.7 Å", "on_the_relaxed_bare_face": "each element's outermost atom lies at a depth of 0.0 Å for Ge and 0.4 Å for Sc", "note": "The lattice lengths are the unstrained crystal's, and the bare levels the strained film's.", "bare_work_function_eV": 4.2}, "fit": "2 cells of ScGe(111) on 2 of Ta₄N₅(100), with [11-2] along [010], in 58.4 Å² and 112 atoms; the film is strained by +4.0% and −2.0% in the plane and −0.4% along its normal", "values": {"work_of_separation_J_per_m2": 2.25, "shortest_distance_across_A": 2.12, "contact_potential_eV": 0.65}, "standard_errors": {}, "definitions": {"work_of_separation_J_per_m2": "The energy to part the interface into two relaxed slabs, with the film still strained.", "shortest_distance_across_A": "The shortest distance between an atom of the substrate and one of the film.", "contact_potential_eV": "The film's work function less the substrate's, on the bare faces that join."}, "search": ["the learned potential PET-MAD, with D3's dispersion, relaxed 32 placings of 2 pairs of endings, and has a work of separation of 2.16 J/m² for this one", "Ta₄N₅ ends, before relaxing and in one cell of its face, in TaN, TaN at 0.8 Å, TaN at 1.4 Å, TaN at 2.1 Å", "ScGe ends, before relaxing and in one cell of its face, in ScGe, ScGe at 0.8 Å, ScGe at 2.7 Å"], "other_endings": ["in the same DFT with Ta₄N₅ ending in N, TaN at 0.7 Å, TaN at 1.4 Å, TaN at 2.0 Å, which ranks 0.33 J/m² behind: contact potential −0.14 eV and work of separation 1.91 J/m², with a bare work function of 4.34 eV for Ta₄N₅ and Ge–N nearest across (its joined cell's furthest atom, of Sc, moved 1.29 Å; less sure, for a rearranged joined cell)"], "bonding": "shortest distance across 2.12 Å (Sc–N, the film's atom first); contacts within 1.17 times their covalent radii and 0.7 Å of both atoms' shortest: Sc–N 3.4 per nm² at 2.12–2.25 Å, Ge–Ta 10.3 per nm² at 2.66–2.85 Å, Sc–Ta 3.4 per nm² at 3.25–3.67 Å", "structure": {"cell_A": [[0.0, 6.849, 0.0], [-8.525, 0.0, 0.0], [0.0, 0.0, 40.32]], "symbols": "N N Ta N Ta Ta N Ta N N N Ta N Ta Ta N Ta N N N Ta N Ta Ta N Ta N N N Ta N Ta Ta N Ta N N N Ta N Ta Ta N Ta N N N Ta N Ta Ta N Ta N N N Ta N Ta Ta N Ta N N N Ta N Ta Ta N Ta N Ge Sc Sc Ge Ge Sc Sc Ge Ge Sc Sc Ge Ge Sc Sc Ge Ge Sc Sc Ge Ge Sc Sc Ge Ge Sc Sc Ge Ge Sc Sc Ge Ge Sc Sc Ge Ge Sc Sc Ge", "substrate_atoms": 72, "positions_from_the_learned_potential_A": [[-4.26, 0.27, 7.06], [-2.13, 2.21, 7.7], [-4.26, 2.06, 7.84], [-4.26, 4.15, 8.1], [-2.13, 4.1, 8.6], [-4.26, 6.14, 8.62], [-2.13, 6.19, 9.09], [-2.13, 1.43, 9.74], [-4.26, 1.3, 9.7], [-2.13, 3.45, 10.41], [-4.26, 5.56, 11.05], [-2.13, 5.44, 11.18], [-2.13, 0.61, 11.85], [-4.26, 0.71, 11.87], [-2.13, 2.7, 12.36], [-4.26, 2.8, 12.53], [-4.26, 4.91, 13.12], [-2.13, 4.74, 13.22], [-4.26, 0.0, 13.84], [-2.13, 2.11, 14.47], [-4.26, 1.94, 14.57], [-4.26, 4.04, 15.18], [-2.12, 4.15, 15.33], [-4.27, 6.12, 15.79], [-2.13, 6.22, 15.94], [-2.09, 1.45, 16.54], [-4.26, 1.29, 16.62], [-2.08, 3.44, 17.26], [-4.26, 5.53, 17.88], [-2.11, 5.42, 18.01], [-2.12, 0.65, 18.66], [-4.27, 0.78, 18.67], [-2.17, 2.75, 19.11], [-4.27, 2.74, 19.16], [-4.22, 4.66, 19.8], [-2.15, 4.74, 20.05], [-8.52, 0.27, 7.06], [-6.39, 2.21, 7.7], [-8.52, 2.06, 7.84], [-8.52, 4.15, 8.1], [-6.39, 4.1, 8.6], [-8.52, 6.14, 8.62], [-6.39, 6.19, 9.09], [-6.39, 1.43, 9.74], [-8.52, 1.3, 9.7], [-6.39, 3.45, 10.41], [-8.52, 5.56, 11.05], [-6.39, 5.44, 11.18], [-6.39, 0.61, 11.85], [-8.53, 0.71, 11.87], [-6.39, 2.7, 12.36], [0.0, 2.8, 12.53], [0.0, 4.91, 13.12], [-6.39, 4.74, 13.22], [0.0, 0.0, 13.84], [-6.39, 2.11, 14.47], [0.0, 1.94, 14.57], [-0.0, 4.05, 15.18], [-6.4, 4.15, 15.33], [-8.52, 6.14, 15.78], [-6.39, 6.24, 15.9], [-6.44, 1.44, 16.53], [-0.0, 1.27, 16.7], [-6.45, 3.43, 17.25], [-0.0, 5.55, 18.01], [-6.42, 5.42, 17.97], [-6.42, 0.63, 18.65], [-8.52, 0.72, 18.98], [-6.36, 2.73, 19.1], [-0.0, 2.69, 19.37], [-0.04, 4.62, 19.96], [-6.38, 4.71, 19.95], [-2.14, 1.59, 33.26], [-4.64, 2.92, 32.94], [-8.11, 2.86, 32.48], [-2.08, 4.08, 32.52], [-3.8, 3.82, 30.53], [-1.98, 1.73, 30.43], [-1.13, 5.02, 29.88], [-7.81, 2.95, 29.75], [-1.1, 2.63, 27.94], [-3.52, 3.98, 27.82], [-2.66, 0.4, 27.24], [-0.82, 5.17, 27.11], [-2.62, 4.89, 25.25], [-0.8, 2.76, 25.2], [-4.22, 2.72, 24.74], [-2.46, 0.56, 24.57], [-8.52, 3.58, 22.67], [-2.35, 5.02, 22.24], [-1.85, 1.49, 22.21], [-4.23, 2.9, 22.03], [-6.4, 5.01, 33.26], [-0.37, 6.34, 32.94], [-3.85, 6.28, 32.48], [-6.34, 0.65, 32.52], [-8.06, 0.4, 30.53], [-6.25, 5.16, 30.43], [-5.39, 1.59, 29.88], [-3.54, 6.38, 29.75], [-5.37, 6.06, 27.94], [-7.78, 0.55, 27.82], [-6.93, 3.83, 27.24], [-5.08, 1.75, 27.11], [-6.88, 1.4, 25.31], [-5.05, 6.2, 25.11], [-0.01, 6.11, 24.52], [-6.71, 4.03, 24.53], [-4.29, 0.12, 21.59], [-6.6, 1.53, 22.62], [-6.16, 4.97, 22.02], [-8.42, 6.68, 21.6]], "relaxed_positions_A": [[-4.26, 0.27, 7.06], [-2.13, 2.21, 7.7], [-4.26, 2.06, 7.84], [-4.26, 4.15, 8.1], [-2.13, 4.1, 8.6], [-4.26, 6.14, 8.62], [-2.13, 6.19, 9.09], [-2.13, 1.43, 9.74], [-4.26, 1.3, 9.7], [-2.13, 3.45, 10.41], [-4.26, 5.56, 11.05], [-2.13, 5.44, 11.18], [-2.13, 0.61, 11.85], [-4.26, 0.71, 11.87], [-2.13, 2.7, 12.36], [-4.26, 2.8, 12.53], [-4.26, 4.91, 13.12], [-2.13, 4.74, 13.22], [-4.26, 0.0, 13.84], [-2.13, 2.11, 14.47], [-4.26, 1.94, 14.57], [-4.26, 4.02, 15.18], [-2.14, 4.13, 15.34], [-4.26, 6.1, 15.76], [-2.12, 6.21, 15.93], [-2.08, 1.44, 16.56], [-4.26, 1.26, 16.59], [-2.08, 3.42, 17.26], [-4.26, 5.56, 17.89], [-2.1, 5.38, 17.99], [-2.1, 0.62, 18.65], [-4.25, 0.77, 18.65], [-2.18, 2.71, 19.18], [-4.27, 2.76, 19.09], [-4.21, 4.68, 19.83], [-2.13, 4.72, 20.05], [-8.52, 0.27, 7.06], [-6.39, 2.21, 7.7], [-8.52, 2.06, 7.84], [-8.52, 4.15, 8.1], [-6.39, 4.1, 8.6], [-8.52, 6.14, 8.62], [-6.39, 6.19, 9.09], [-6.39, 1.43, 9.74], [-8.52, 1.3, 9.7], [-6.39, 3.45, 10.41], [-8.52, 5.56, 11.05], [-6.39, 5.44, 11.18], [-6.39, 0.61, 11.85], [-8.53, 0.71, 11.87], [-6.39, 2.7, 12.36], [0.0, 2.8, 12.53], [0.0, 4.91, 13.12], [-6.39, 4.74, 13.22], [0.0, 0.0, 13.84], [-6.39, 2.11, 14.47], [0.0, 1.94, 14.57], [0.0, 4.05, 15.16], [-6.39, 4.14, 15.35], [-8.53, 6.15, 15.76], [-6.4, 6.22, 15.9], [-6.45, 1.41, 16.53], [-0.0, 1.26, 16.68], [-6.43, 3.41, 17.26], [0.0, 5.59, 18.03], [-6.41, 5.41, 17.97], [-6.44, 0.63, 18.63], [-8.55, 0.69, 19.08], [-6.35, 2.71, 19.14], [0.02, 2.7, 19.36], [-0.03, 4.61, 19.99], [-6.37, 4.68, 19.95], [-2.17, 1.62, 33.27], [-4.66, 2.95, 32.95], [-8.14, 2.89, 32.49], [-2.11, 4.11, 32.53], [-3.83, 3.86, 30.54], [-2.01, 1.76, 30.44], [-1.16, 5.05, 29.89], [-7.84, 2.99, 29.76], [-1.13, 2.66, 27.95], [-3.55, 4.01, 27.82], [-2.69, 0.44, 27.25], [-0.85, 5.21, 27.12], [-2.67, 4.91, 25.25], [-0.83, 2.8, 25.2], [-4.24, 2.74, 24.72], [-2.49, 0.57, 24.56], [-8.52, 3.56, 22.64], [-2.34, 5.06, 22.26], [-1.85, 1.5, 22.19], [-4.2, 2.94, 22.0], [-6.43, 5.04, 33.27], [-0.4, 6.37, 32.95], [-3.88, 6.32, 32.49], [-6.37, 0.69, 32.53], [-8.09, 0.43, 30.54], [-6.27, 5.19, 30.44], [-5.42, 1.62, 29.89], [-3.57, 6.41, 29.76], [-5.39, 6.09, 27.95], [-7.81, 0.59, 27.82], [-6.95, 3.86, 27.25], [-5.11, 1.78, 27.12], [-6.92, 1.44, 25.31], [-5.09, 6.23, 25.18], [-0.02, 6.12, 24.52], [-6.71, 4.03, 24.54], [-4.29, 0.14, 21.43], [-6.56, 1.55, 22.61], [-6.15, 4.98, 22.03], [-8.42, 6.7, 21.63]], "largest_force_eV_per_A": 0.077}, "notes_on_the_results": {"warnings": ["The joined cell has rearranged, moving an atom of Ge in ScGe by 1.3 Å, and another search could end elsewhere."]}, "run_times": ["structure search with the learned potential PET-MAD and D3 (112 atoms): 182 s on 16 vCPUs (Intel Xeon).", "r²SCAN+rVV10 relaxation of a slab in our DFT code, 5 runs (40 to 112 atoms): 47 to 866 s each on 16 vCPUs (AMD EPYC, Intel Xeon).", "r²SCAN+rVV10 single point of a slab in our DFT code, 5 runs (40 to 112 atoms): 54 to 388 s each on 16 vCPUs (AMD EPYC, Intel Xeon)."]}